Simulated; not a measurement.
{"material": "amorphous Ti₀.₈Si₀.₂O₂ on monolayer MoS₂", "family": "amorphous insulators on monolayer channels", "design": {"channel": "MoS2", "host": "Ti", "guest": "Si", "share": 0.2, "nitrogen": 0}, "what": "one periodic stack of amorphous Ti₀.₈Si₀.₂O₂ and monolayer MoS₂, with two interfaces", "formula": "Mo12Ti32H8O84S24Si8", "method": "A stack is periodic, with one perfect trigonal prismatic sheet of 12 formula units between the two faces of a film of the insulator. The film was melted and quenched alone by the learned potential PET-MAD, with every mass set to 25 u, and four hydrogens on each face, which extra anions balance (two H₂O in an oxide). Restraints kept it within 21 Å, the anions apart, and each hydrogen on an anion near its face. That potential, with D3's dispersion, laid the sheet on the film and set the stack's height. Then r²SCAN+rVV10 relaxed its atoms for up to about eight steps at Γ, and r²SCAN at one other k-point lined up the sheet and the film's middle by the potentials at their atoms. The insulator's edges are medians over 6 cells of the glass alone, which PET-MAD quenched and r²SCAN relaxed. They are from PBE0 with 1/ε∞ of exact exchange, in one snapshot of PET-MAD's zero-point and 300 K vibrations. The sheet is cut from the 2H crystal, as r²SCAN+rVV10 relaxes that. Its edges are the free sheet's in HSE06, each moved as spin–orbit coupling moves r²SCAN's. The code is our DFT code, but for the crystal, the spin–orbit shifts and the glass's ε∞, which are VASP's.", "check_against_measurements": {"summary": "This method failed its check, against 20 barriers for holes by photoemission on MoS₂ and WS₂ of one or more layers. A change of insulator was 1.31 eV off (root mean square), where 0.5 was allowed and predicting no change gives 1.28. The values were 1.0 eV off, and the worst, one each of TiO₂ and ZnO, 2.5 eV. Three changes of channel on silica were 0.95 eV off, against 0.57. Six conduction edges by internal photoemission were from 0.4 eV too low to 1.4 eV too high. These figures are from before hydrogen was tethered to the anions in the melt. The channel's gap, which the barrier for electrons subtracts, is unchecked, as are the density, the permittivity and the bonds.", "properties": {}}, "caveats": ["The barriers rest on the dipoles of the film's faces, which the potential and the assumed amount of hydrogen set, and the standard errors leave that out. The potential feels no long-range field, and nothing keeps a film unpolarised. So a stack's barriers are for the film's middle, between faces whose own can differ by 2 eV. An insulator that is grown on a sheet may meet it quite differently, and its screening of the sheet's gap isn't included.", "A stack has a gap if r²SCAN gives it over 0.3 eV at its one k-point. The others are averaged in, and the mean is unsound if they are the majority.", "By our own rule, a cell is partly crystallised if its cations' strongest Bragg peak is over half a perfect crystal's. Glassy ones have 0.15 to 0.4 of it, and some lie between.", "The hybrid's gaps of these glasses can miss those of real films by about 2 eV either way. Silica's is 9.9 eV against a measured 8.9 (Afanas'ev and Stesmans, 2000).", "The quick quench leaves defects in some films, such as molecules of water, or silicon with under four anions."], "against_photoemission": "This very pair wasn't compared. In the check's TiO₂ on monolayer MoS₂, the barrier for holes is within 0.1 eV of one group's measured value. In the check's TiO₂ on multilayer MoS₂, the barrier for holes is 2.49 eV above one group's measured value. Those two groups' measurements conflict by about 2.5 eV, once the calculated change with thickness is allowed for. This design may miss by another amount.", "this_stack": {"electron_barrier_ev": 0.576, "hole_barrier_ev": 2.592, "r2scan_gap_at_one_k_point_ev": 1.582}, "mean_of_all_stacks": {"electron_barrier_ev": 0.691, "hole_barrier_ev": 2.478, "percent_with_a_gap": 100.0}, "partly_crystallised": false, "strongest_bragg_peak_of_the_cations": 0.263, "closest_pair_across_without_hydrogen": {"atoms": "S–O", "angstrom": 2.92}, "hydrogens_on_no_anion": 0, "oxygens_with_two_or_more_hydrogens": 1, "silicons_with_under_four_anions": 0, "quench_ps": 14.4, "structure_from_learned_potential": {"lattice_angstrom": [[11.0, 0.0, 0.0], [-5.5, 9.526, 0.0], [0.0, 0.0, 26.068]], "sites_fractional": [["Mo", 0.1642, 0.6756, 0.0543], ["S", 0.8296, 0.3388, 0.9962], ["S", 0.8308, 0.3417, 0.1147], ["Mo", 0.3317, 0.0087, 0.0544], ["S", 0.9969, 0.6752, 0.995], ["S", 0.9969, 0.6741, 0.114], ["Mo", 0.1639, 0.1761, 0.0542], ["S", 0.8304, 0.8415, 0.995], ["S", 0.8296, 0.8411, 0.1142], ["Mo", 0.3314, 0.5084, 0.0541], ["S", 0.9964, 0.1746, 0.995], ["S", 0.9971, 0.1744, 0.1143], ["Mo", 0.4981, 0.8419, 0.054], ["S", 0.1631, 0.5077, 0.9949], ["S", 0.165, 0.5099, 0.1138], ["Mo", 0.4979, 0.3417, 0.0545], ["S", 0.1627, 0.0079, 0.9954], ["S", 0.1645, 0.0106, 0.1132], ["Mo", 0.6636, 0.6745, 0.0543], ["S", 0.3316, 0.3414, 0.9946], ["S", 0.3311, 0.3424, 0.114], ["Mo", 0.83, 0.0078, 0.0546], ["S", 0.4981, 0.6752, 0.9944], ["S", 0.4974, 0.6754, 0.1137], ["Mo", 0.6636, 0.1737, 0.0553], ["S", 0.3313, 0.8423, 0.9945], ["S", 0.3316, 0.8419, 0.1137], ["Mo", 0.83, 0.5075, 0.0546], ["S", 0.4995, 0.176, 0.9953], ["S", 0.4971, 0.1753, 0.1144], ["Mo", 0.9963, 0.841, 0.0548], ["S", 0.664, 0.508, 0.9948], ["S", 0.6636, 0.5086, 0.1141], ["Mo", 0.9972, 0.3408, 0.0551], ["S", 0.6646, 0.0092, 0.995], ["S", 0.6634, 0.0069, 0.1144], ["Ti", 0.2793, 0.8884, 0.6706], ["O", 0.3746, 0.5513, 0.4668], ["O", 0.552, 0.8997, 0.866], ["Ti", 0.5403, 0.4957, 0.7], ["Ti", 0.6859, 0.041, 0.8232], ["O", 0.9751, 0.7013, 0.2863], ["Ti", 0.7569, 0.3729, 0.8482], ["Ti", 0.9724, 0.0742, 0.5707], ["O", 0.1814, 0.9607, 0.3007], ["O", 0.4659, 0.3319, 0.6636], ["Ti", 0.1096, 0.6156, 0.5782], ["O", 0.525, 0.6253, 0.6545], ["Ti", 0.3818, 0.8463, 0.7872], ["O", 0.4755, 0.9451, 0.5729], ["O", 0.8715, 0.9327, 0.4895], ["O", 0.3777, 0.8069, 0.4684], ["Ti", 0.6723, 0.8128, 0.63], ["O", 0.7105, 0.2529, 0.6719], ["O", 0.55, 0.7409, 0.5726], ["O", 0.7768, 0.4589, 0.3335], ["O", 0.4455, 0.7042, 0.3394], ["O", 0.6037, 0.235, 0.3881], ["O", 0.6082, 0.411, 0.7489], ["O", 0.7361, 0.953, 0.3144], ["O", 0.6992, 0.6707, 0.3145], ["O", 0.8504, 0.4311, 0.7839], ["O", 0.4304, 0.491, 0.8532], ["O", 0.3348, 0.0516, 0.621], ["O", 0.2484, 0.4366, 0.6384], ["O", 0.8267, 0.7948, 0.6341], ["O", 0.2104, 0.8524, 0.5401], ["O", 0.5837, 0.2283, 0.5806], ["O", 0.1777, 0.5978, 0.4114], ["O", 0.4328, 0.463, 0.5502], ["O", 0.1845, 0.2442, 0.7105], ["Si", 0.519, 0.9557, 0.455], ["Ti", 0.8892, 0.8253, 0.4334], ["O", 0.9633, 0.7579, 0.7779], ["O", 0.0171, 0.1996, 0.5199], ["Ti", 0.8146, 0.5828, 0.7622], ["O", 0.1024, 0.3089, 0.4194], ["O", 0.8774, 0.49, 0.8956], ["O", 0.6422, 0.9515, 0.4855], ["O", 0.6421, 0.6601, 0.4947], ["Ti", 0.6399, 0.0528, 0.7098], ["O", 0.469, 0.0465, 0.6942], ["O", 0.7531, 0.2127, 0.8588], ["Ti", 0.5318, 0.4274, 0.8121], ["Si", 0.1362, 0.8139, 0.2694], ["O", 0.6866, 0.9525, 0.6699], ["O", 0.0279, 0.1784, 0.6284], ["Ti", 0.2748, 0.6889, 0.3399], ["O", 0.302, 0.8575, 0.3664], ["O", 0.7805, 0.9548, 0.5766], ["O", 0.241, 0.9265, 0.7981], ["O", 0.0694, 0.0224, 0.4298], ["O", 0.7211, 0.5031, 0.6161], ["Ti", 0.3912, 0.5597, 0.5946], ["Ti", 0.9083, 0.5625, 0.4681], ["O", 0.166, 0.3243, 0.802], ["Ti", 0.0548, 0.4204, 0.3846], ["O", 0.3152, 0.0521, 0.8964], ["Ti", 0.1279, 0.0226, 0.3568], ["Ti", 0.4249, 0.204, 0.4516], ["Ti", 0.3843, 0.1092, 0.8334], ["O", 0.4916, 0.0777, 0.4786], ["O", 0.4974, 0.0691, 0.2939], ["O", 0.9677, 0.7606, 0.4914], ["Ti", 0.4437, 0.0393, 0.3598], ["O", 0.1456, 0.8498, 0.2085], ["O", 0.5498, 0.2945, 0.8516], ["Ti", 0.8587, 0.6514, 0.6481], ["O", 0.9677, 0.8452, 0.365], ["O", 0.9848, 0.7069, 0.5881], ["O", 0.8434, 0.6326, 0.4145], ["O", 0.1552, 0.3892, 0.2232], ["Ti", 0.8717, 0.1056, 0.3451], ["O", 0.7758, 0.4515, 0.5132], ["Ti", 0.6366, 0.779, 0.3446], ["Si", 0.1886, 0.2089, 0.7703], ["O", 0.5705, 0.9163, 0.7629], ["Si", 0.4911, 0.5151, 0.4907], ["Ti", 0.6899, 0.8409, 0.517], ["O", 0.7204, 0.7969, 0.4058], ["O", 0.4981, 0.0519, 0.8125], ["O", 0.9493, 0.4488, 0.594], ["O", 0.8843, 0.4184, 0.4182], ["O", 0.8999, 0.5462, 0.6989], ["O", 0.2634, 0.596, 0.5546], ["O", 0.3238, 0.1125, 0.3881], ["O", 0.5022, 0.3974, 0.4578], ["Ti", 0.3203, 0.5063, 0.8074], ["Ti", 0.2636, 0.6269, 0.4774], ["O", 0.0691, 0.586, 0.5017], ["Ti", 0.5049, 0.1963, 0.6465], ["O", 0.822, 0.0006, 0.8271], ["O", 0.5553, 0.9803, 0.3952], ["O", 0.1419, 0.4891, 0.3266], ["Si", 0.1202, 0.3057, 0.6678], ["Si", 0.056, 0.8339, 0.5443], ["O", 0.0445, 0.1202, 0.3325], ["O", 0.1372, 0.8996, 0.7032], ["O", 0.0599, 0.9723, 0.5648], ["Ti", 0.0046, 0.1376, 0.4537], ["O", 0.018, 0.3543, 0.6965], ["O", 0.8517, 0.0824, 0.4123], ["Ti", 0.7613, 0.3887, 0.578], ["O", 0.858, 0.2715, 0.3445], ["O", 0.3393, 0.2288, 0.7916], ["O", 0.7349, 0.6399, 0.7091], ["O", 0.7188, 0.5497, 0.8269], ["O", 0.4374, 0.5046, 0.7559], ["Si", 0.7631, 0.337, 0.3715], ["O", 0.2059, 0.7279, 0.6332], ["O", 0.7755, 0.1733, 0.7545], ["O", 0.081, 0.0383, 0.7778], ["O", 0.3163, 0.1468, 0.5023], ["Ti", 0.3915, 0.0211, 0.5502], ["Ti", 0.8435, 0.6489, 0.336], ["O", 0.3136, 0.6682, 0.8139], ["Si", 0.1037, 0.9029, 0.7644], ["Ti", 0.8611, 0.3536, 0.7167], ["O", 0.2301, 0.74, 0.2783], ["O", 0.3109, 0.7975, 0.7255], ["H", 0.5602, 0.1574, 0.2779], ["H", 0.1627, 0.3543, 0.2562], ["H", 0.1237, 0.9218, 0.2003], ["H", 0.1535, 0.4732, 0.2324], ["H", 0.5697, 0.8266, 0.8773], ["H", 0.9017, 0.0028, 0.8105], ["H", 0.9339, 0.4619, 0.915], ["H", 0.326, 0.9843, 0.9164]]}, "structure_after_r2scan": {"lattice_angstrom": [[11.0, 0.0, 0.0], [-5.5, 9.526, 0.0], [0.0, 0.0, 26.068]], "sites_fractional": [["Mo", 0.1012, 0.6637, 0.0549], ["S", 0.7653, 0.3276, 0.9967], ["S", 0.7683, 0.3303, 0.1162], ["Mo", 0.268, 0.9965, 0.0557], ["S", 0.9337, 0.6636, 0.9955], ["S", 0.9354, 0.6635, 0.1153], ["Mo", 0.1012, 0.164, 0.0557], ["S", 0.7678, 0.8302, 0.9955], ["S", 0.7678, 0.8294, 0.1153], ["Mo", 0.2682, 0.4966, 0.0553], ["S", 0.9346, 0.1636, 0.9957], ["S", 0.9345, 0.1633, 0.1157], ["Mo", 0.4353, 0.8298, 0.0549], ["S", 0.1004, 0.4956, 0.9954], ["S", 0.1018, 0.4976, 0.1152], ["Mo", 0.4345, 0.3301, 0.0559], ["S", 0.1011, 0.9973, 0.9957], ["S", 0.1009, 0.9969, 0.1151], ["Mo", 0.6012, 0.663, 0.0553], ["S", 0.2682, 0.3296, 0.9956], ["S", 0.2678, 0.3307, 0.1157], ["Mo", 0.7681, 0.9967, 0.0557], ["S", 0.4348, 0.6628, 0.9951], ["S", 0.4346, 0.6632, 0.1151], ["Mo", 0.601, 0.1624, 0.0568], ["S", 0.2688, 0.8311, 0.9949], ["S", 0.2693, 0.8291, 0.1144], ["Mo", 0.768, 0.4966, 0.0557], ["S", 0.4362, 0.1639, 0.9967], ["S", 0.4334, 0.1626, 0.1162], ["Mo", 0.9344, 0.8297, 0.0554], ["S", 0.6013, 0.4959, 0.9956], ["S", 0.6014, 0.4971, 0.1156], ["Mo", 0.9341, 0.3295, 0.0558], ["S", 0.6021, 0.998, 0.9959], ["S", 0.6008, 0.9947, 0.1159], ["Ti", 0.315, 0.8865, 0.6589], ["O", 0.3929, 0.5575, 0.4668], ["O", 0.63, 0.8922, 0.8703], ["Ti", 0.5721, 0.5126, 0.6994], ["Ti", 0.7103, 0.0279, 0.8214], ["O", 0.994, 0.7036, 0.291], ["Ti", 0.7871, 0.3659, 0.8439], ["Ti", 0.9902, 0.0812, 0.5697], ["O", 0.2016, 0.9667, 0.3033], ["O", 0.4838, 0.354, 0.6612], ["Ti", 0.1172, 0.6005, 0.5789], ["O", 0.5457, 0.6376, 0.6542], ["Ti", 0.4003, 0.8456, 0.7804], ["O", 0.4444, 0.9358, 0.6012], ["O", 0.8867, 0.9404, 0.4893], ["O", 0.3982, 0.8123, 0.4746], ["Ti", 0.6881, 0.8222, 0.6297], ["O", 0.7303, 0.2676, 0.665], ["O", 0.5633, 0.7571, 0.573], ["O", 0.7878, 0.4622, 0.3365], ["O", 0.4678, 0.7193, 0.3405], ["O", 0.6225, 0.2389, 0.3934], ["O", 0.6394, 0.42, 0.7446], ["O", 0.7632, 0.9625, 0.3142], ["O", 0.7176, 0.6779, 0.3136], ["O", 0.8829, 0.4421, 0.781], ["O", 0.4578, 0.4863, 0.8514], ["O", 0.3419, 0.0807, 0.6211], ["O", 0.2633, 0.4457, 0.6359], ["O", 0.8399, 0.7979, 0.6303], ["O", 0.2326, 0.8727, 0.5387], ["O", 0.5897, 0.2262, 0.5811], ["O", 0.1956, 0.6081, 0.4126], ["O", 0.4549, 0.475, 0.5515], ["O", 0.2148, 0.2549, 0.7058], ["Si", 0.5338, 0.964, 0.4607], ["Ti", 0.9036, 0.8283, 0.4349], ["O", 0.997, 0.7656, 0.7732], ["O", 0.0358, 0.2064, 0.5181], ["Ti", 0.8428, 0.5917, 0.7608], ["O", 0.1176, 0.3161, 0.418], ["O", 0.8946, 0.4791, 0.8945], ["O", 0.6615, 0.972, 0.4922], ["O", 0.661, 0.6698, 0.4961], ["Ti", 0.6541, 0.0693, 0.7057], ["O", 0.4842, 0.0701, 0.6968], ["O", 0.7823, 0.2064, 0.8528], ["Ti", 0.561, 0.4279, 0.8092], ["Si", 0.1506, 0.8198, 0.2712], ["O", 0.6999, 0.9648, 0.6673], ["O", 0.0438, 0.1845, 0.6275], ["Ti", 0.2953, 0.7024, 0.3403], ["O", 0.3154, 0.8637, 0.3702], ["O", 0.7984, 0.9657, 0.5765], ["O", 0.274, 0.9321, 0.7865], ["O", 0.087, 0.0262, 0.4328], ["O", 0.7422, 0.5098, 0.6169], ["Ti", 0.4099, 0.5706, 0.5952], ["Ti", 0.9181, 0.5634, 0.4712], ["O", 0.1992, 0.3241, 0.7987], ["Ti", 0.0728, 0.4316, 0.3849], ["O", 0.306, 0.0684, 0.8855], ["Ti", 0.1479, 0.0251, 0.3606], ["Ti", 0.4414, 0.2116, 0.4569], ["Ti", 0.408, 0.1046, 0.8288], ["O", 0.5015, 0.081, 0.4856], ["O", 0.5228, 0.0755, 0.2991], ["O", 0.9822, 0.7638, 0.4922], ["Ti", 0.4614, 0.0463, 0.3641], ["O", 0.1502, 0.8558, 0.2111], ["O", 0.5813, 0.2873, 0.8432], ["Ti", 0.8833, 0.6633, 0.6464], ["O", 0.986, 0.848, 0.3678], ["O", 0.0058, 0.7069, 0.5864], ["O", 0.8546, 0.6344, 0.4168], ["O", 0.0706, 0.2989, 0.2416], ["Ti", 0.8994, 0.1188, 0.3424], ["O", 0.7898, 0.4492, 0.5173], ["Ti", 0.6584, 0.788, 0.3439], ["Si", 0.2229, 0.2133, 0.7644], ["O", 0.5934, 0.9325, 0.7607], ["Si", 0.5103, 0.5244, 0.4918], ["Ti", 0.7074, 0.8512, 0.5177], ["O", 0.7352, 0.8003, 0.4059], ["O", 0.5028, 0.0129, 0.8286], ["O", 0.9594, 0.4363, 0.5957], ["O", 0.9015, 0.4259, 0.4201], ["O", 0.9215, 0.5551, 0.696], ["O", 0.2786, 0.5977, 0.5531], ["O", 0.3422, 0.1169, 0.3933], ["O", 0.522, 0.4057, 0.4597], ["Ti", 0.3485, 0.5075, 0.8067], ["Ti", 0.2797, 0.6313, 0.4781], ["O", 0.0831, 0.5892, 0.5028], ["Ti", 0.5122, 0.2101, 0.6478], ["O", 0.8568, 0.01, 0.8068], ["O", 0.5676, 0.9847, 0.4006], ["O", 0.1609, 0.503, 0.327], ["Si", 0.1407, 0.3124, 0.666], ["Si", 0.0733, 0.8381, 0.5444], ["O", 0.0704, 0.1249, 0.3352], ["O", 0.1609, 0.8948, 0.6934], ["O", 0.0695, 0.972, 0.5657], ["Ti", 0.0201, 0.1429, 0.4522], ["O", 0.0401, 0.36, 0.6962], ["O", 0.869, 0.0856, 0.4092], ["Ti", 0.7717, 0.3827, 0.5828], ["O", 0.8768, 0.2809, 0.3463], ["O", 0.373, 0.2292, 0.7838], ["O", 0.7647, 0.6566, 0.7091], ["O", 0.7436, 0.5544, 0.8245], ["O", 0.4665, 0.5131, 0.7554], ["Si", 0.779, 0.3414, 0.3738], ["O", 0.2101, 0.7078, 0.6337], ["O", 0.7881, 0.1902, 0.7488], ["O", 0.113, 0.0423, 0.7685], ["O", 0.3381, 0.1628, 0.5094], ["Ti", 0.4011, 0.0365, 0.5573], ["Ti", 0.8571, 0.6523, 0.3385], ["O", 0.3434, 0.673, 0.8085], ["Si", 0.1343, 0.9071, 0.754], ["Ti", 0.8822, 0.3636, 0.7121], ["O", 0.2534, 0.7552, 0.2783], ["O", 0.354, 0.8067, 0.7146], ["H", 0.4777, 0.0805, 0.268], ["H", 0.1564, 0.3244, 0.26], ["H", 0.0999, 0.9027, 0.201], ["H", 0.0714, 0.3869, 0.2406], ["H", 0.662, 0.8266, 0.8771], ["H", 0.9399, 0.0145, 0.7922], ["H", 0.9435, 0.4526, 0.9189], ["H", 0.296, 0.0055, 0.9131]]}, "definitions": "The barrier for holes is the channel's valence edge less the insulator's, and that for electrons is the insulator's conduction edge less the channel's. By our own rule, the glass's valence edge passes over one filled level for every 20 anions, which in oxides usually puts it 0.2 to 0.7 eV under the highest, and with nitrogen can put it further. Its conduction edge passes over up to as many empty levels that are spread over fewer than ten atoms.", "run_times": ["r²SCAN and HSE06 on the channel in our DFT code, 2 runs (3 to 12 atoms): 8 to 30 s each on 16 vCPUs (AMD EPYC, Intel Xeon).", "melt, quench and vibrations of the glass with PET-MAD, 6 runs (105 atoms): 2,420 to 3,205 s each on 4 vCPUs (AMD EPYC).", "r²SCAN relaxation of the glass in our DFT code, 6 runs (105 atoms): 201 to 1,240 s each on 16 vCPUs (AMD EPYC, Intel Xeon).", "levels of the glass in our DFT code, once with HSE06 and twice with dielectric-dependent PBE0, 6 runs (105 atoms): 332 to 901 s each on 16 vCPUs (AMD EPYC, Intel Xeon).", "melt and quench of the film with PET-MAD, 16 runs (132 atoms): 990 to 1,675 s each on 4 vCPUs (AMD EPYC, Intel Xeon).", "relaxation of the sheet on the film with PET-MAD and D3, 16 runs (168 atoms): 290 to 605 s each on 4 vCPUs (AMD EPYC, Intel Xeon).", "r²SCAN+rVV10 relaxation of the stack in our DFT code, 16 runs (168 atoms): 79 to 251 s each on 16 vCPUs (AMD EPYC, Intel Xeon)."]}